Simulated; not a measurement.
{"formula": "ZnS", "space_group": "F-43m", "property": "the optical frequencies, with the atoms that move in each", "method": {"name": "lattice dynamics at Γ, starting from the crystal as relaxed in rev-vdW-DF2", "program": "VASP 6.6.1", "run_in": "rev-vdW-DF2", "as_run": ["VASP calculated the vibrations at Γ from displacements in rev-vdW-DF2, for the relaxed crystal."], "in_general": "The harmonic frequencies at the zone centre of the primitive cell are calculated in the ground state's own method and magnetic order, for a metal or an insulator. They leave out the longitudinal shift, anharmonicity and the rest of the zone, so they can't show that a crystal is stable. Against 15 or more crystals' measurements, r²SCAN's and HSE06's highest frequency was typically 2 or 3% off, more if soft. Our DFT code gives the force constants, or VASP the forces on displaced atoms, from which our own scripts take them. The scripts impose the crystal's symmetry and the acoustic sum rule, and find the modes."}, "notes": ["VASP calculated the vibrations at Γ from displacements in rev-vdW-DF2, for the relaxed crystal."], "structure": {"cell": {"a": 5.41}, "sites": [["Zn", "4a", 0, 0, 0], ["S", "4c", 0.25, 0.25, 0.25]], "relaxed_in": "rev-vdW-DF2", "starting_structure": "a measured one from the Crystallography Open Database"}, "values": {"lowest_optical_vibration_at_Γ_in_cm⁻¹": 268, "highest_vibration_at_Γ_without_the_longitudinal_shift_in_cm⁻¹": 268}, "notes_on_the_results": {"notes": ["Optical vibrations at Γ in cm⁻¹: 268 (×3). Its kinetic energy is 67% S and 33% Zn. In a polar crystal these are the transverse frequencies.", "Each element's frequency in cm⁻¹, if one of its atoms moved in every primitive cell, all in step, with the other atoms held, as a root mean square over sites and directions: Zn 154 and S 220. That leaves out the forces between an atom and its own copies, the nearest 3.8 Å away, so an atom that moved alone could be far faster. The root mean square of all the frequencies at Γ, with the three acoustic ones as zero, is 190 cm⁻¹."]}, "run_times": {"this_calculation": ["VASP, rev-vdW-DF2 forces in one displaced cell for Γ phonons, 2 runs (2 atoms, 7×7×7 k-mesh): 23 s each on 16 vCPUs (AMD EPYC)."]}}